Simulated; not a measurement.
{"formula": "CaSi2O5", "space_group": "C2/c", "property": "relaxed structure and ground state", "method": {"name": "r²SCAN+rVV10", "program": "dft", "in_general": "The crystal is relaxed with density functional theory in a plane-wave PAW code, using r²SCAN+rVV10, with spin. That is r²SCAN, a meta-GGA functional, with the nonlocal rVV10 term for dispersion forces. DFT starts from a learned potential's guess (PET-MAD or PET-OMat) where that lies near the starting structure, and from the starting structure too where the guess goes far. A few collinear magnetic orders are tried wherever a moment survives, and the relaxation keeps the starting symmetry unless such an order lowers it. All this is at 0 K, for perfectly ordered crystals, without zero-point energy, spin–orbit coupling or a Hubbard U."}, "structure": {"cell": {"a": 6.326, "b": 8.381, "c": 6.539, "beta": 113.14}, "sites": [["Ca", "4e", 0, 0.3292, 0.25], ["Si", "4a", 0, 0, 0], ["Si", "4e", 0, 0.6859, 0.25], ["O", "4e", 0, 0.0598, 0.25], ["O", "8f", 0.097, 0.2001, 0.604], ["O", "8f", 0.1973, 0.4329, 0.9149]], "relaxed_in": "r²SCAN+rVV10", "starting_structure": "a guess that was made from an entry of the Crystallography Open Database, and that a learned potential may have relaxed", "before_relaxation": {"space_group": "C2/c", "cell": {"a": 6.407, "b": 8.484, "c": 6.623, "beta": 113.15}, "sites": [["Ca", "4e", 0, 0.3291, 0.25], ["Si", "4a", 0, 0, 0], ["Si", "4e", 0, 0.686, 0.25], ["O", "4e", 0, 0.0596, 0.25], ["O", "8f", 0.0958, 0.2003, 0.6029], ["O", "8f", 0.1967, 0.4331, 0.9132]]}}, "values": {"volume_Å3_per_atom": 9.96, "density_g_per_cm3": 3.67, "formation_energy_eV_per_atom": -3.186, "cohesive_energy_eV_per_atom": 6.45, "band_gap_eV": 5.86, "least_direct_gap_eV": 6.07, "magnetic_order": "none"}, "notes_on_the_results": {"notes": ["Relaxed CaSi₂O₅: space group C2/c, 16 atoms in the primitive cell, 9.96 Å³ per atom, 3.67 g/cm³", "Neighbours: Ca has 9 O (7 at 2.26 to 2.41 and 2 at 3.04 Å) and 1 Si at 2.99 Å [2 more O at 3.36 Å]. Si1 has 6 O (2 at 1.71, 2 at 1.82 and 2 at 1.86 Å) [SiO₆ octahedron]. Si2 has 4 O at 1.63 Å [SiO₄ tetrahedron, angles 105 to 112°]. O1 has 2 Si at 1.71 Å (146° apart) and 1 Ca at 2.26 Å. O2 has 2 Si at 1.63 and 1.82 Å (127° apart) and 2 Ca at 2.36 and 2.41 Å. O3 has 2 Si at 1.63 and 1.86 Å (145° apart) and 2 Ca at 2.37 and 3.04 Å. The shortest Si–Si distance is 3.10 Å and Ca–Ca 3.79 Å.", "Formation energy: −3.186 eV per atom, from fcc Ca (space group Fm-3m), Si (space group Fd-3m) and O₂ molecules.", "Magnetism: no moments survive from a start with parallel spins.", "Band gap (r²SCAN+rVV10): 5.86 eV, indirect, from a point near k = (0.42, 0.03, −0.21) to Γ. The least direct gap is 6.07 eV, at Γ. Here k is in the reciprocal axes of the conventional cell."]}, "run_times": {"this_calculation": ["The learned potential PET-MAD, first guess at the structure, which DFT may not use (16 atoms): 13 s on 4 vCPUs (AMD EPYC).", "r²SCAN+rVV10 single point (16 atoms, 63 k-points, spin-polarised): 14 s on 4 vCPUs (AMD EPYC).", "r²SCAN+rVV10 single point (16 atoms, 294 k-points): 6 s on 16 vCPUs (AMD EPYC).", "r²SCAN+rVV10 relaxation (16 atoms, 63 k-points, 6 steps): 6 s on 16 vCPUs (AMD EPYC).", "r²SCAN+rVV10 single point with band energies (16 atoms, 63 k-points, bands at 115 k-points): 7 s on 16 vCPUs (Intel Xeon).", "r²SCAN+rVV10 single point with band energies, 2 runs (16 atoms, 63 k-points): 16 s (bands at 28 k-points) and 16 s (bands at 15 k-points) on 4 vCPUs (AMD EPYC).", "Together these used 9.0 vCPU-minutes."]}}